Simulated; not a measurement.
{"formula": "CaIrF6", "space_group": "C2/m", "property": "refractive index and optical absorption", "method": {"name": "r²SCAN+rVV10 by independent particles, moved to HSE06's gap, without excitons, local fields, phonons or spin–orbit coupling", "program": "dft", "known_error": "We have no test on magnets, and in our tests on 54 other crystals with direct gaps over 1.2 eV, it missed the refractive index measured below the gap by 3% on average."}, "notes": ["Spin–orbit coupling, which is left out, may change the gap and this spectrum.", "The onsets share the error of HSE06's gap. In our one test on a magnet of a 4d or 5d metal HSE06's gap was about 2 eV wider than the measured one, and in 44 magnetic insulators of 3d metals it missed by 0.7 eV on average.", "The remaining notes are on the crystal's structure and ground state.", "Without a U, the gap in r²SCAN+rVV10 of a compound with moments on an open d shell can be several times too narrow.", "The magnetic orders were compared without spin–orbit coupling, which is strong on Ir, and can change which is lowest.", "r²SCAN+rVV10 can choose the wrong magnetic order, or give one to a crystal that really has none."], "caution": "Some of these results are doubtful; see the notes after them.", "structure": {"cell": {"a": 5.486, "b": 7.718, "c": 5.103, "beta": 100.62}, "sites": [["Ca", "2a", 0, 0, 0], ["Ir", "2d", 0, 0.5, 0.5], ["F", "4i", 0.2197, 0, 0.6727], ["F", "8j", 0.1737, 0.3359, 0.7627]], "relaxed_in": "r²SCAN+rVV10", "starting_structure": "a calculated one from the Alexandria database"}, "values": {"refractive_index_at_long_wavelengths": 1.64, "electronic_permittivity": 2.69, "refractive_index_at_589_nm": 1.68, "refractive_index_at_589_nm_by_polarisation": {"at 14° from b": 1.64, "at 11° from c": 1.68, "at 22° from a": 1.72}, "birefringence_at_long_wavelengths": 0.079, "birefringence_at_589_nm": 0.076, "abbe_number": null, "onset_of_direct_absorption_at_1_per_μm_eV": 2.4, "onset_above_band_gap_eV": 0.25, "onset_of_direct_absorption_at_10_per_μm_eV": 5.3, "direct_absorption_at_589_nm_per_μm": 0, "efficiency_of_an_ideal_solar_cell_0.5_μm_thick_by_direct_absorption_percent": 7.1}, "ground_state": {"method": "r²SCAN+rVV10", "program": "dft", "energy_above_hull_meV_per_atom": 23, "magnetic_order": "antiferromagnetic", "kind_of_order_is_decided_in_this_method": false}, "notes_on_the_results": {"notes": ["Every transition is moved up by 1.61 eV, which makes the least direct gap 2.17 eV, as in HSE06. That is also its band gap, to within 0.02 eV.", "The transition across r²SCAN+rVV10's least direct gap is forbidden or nearly so: its Kane energy 2|p|²/m is under 0.01 eV. No transition at that point up to 3.0 eV higher has a mean Kane energy of 1 eV.", "Some polarisation reaches 1 per μm at 2.20 eV, and each has done so by 3.29 eV. But they don't all reach it at once until 5.19 eV.", "Up to 9 eV, the mean ε₂, smoothed by 0.1 eV, has peaks of 0.19 at 2.5 eV, 0.17 at 3.3 eV, 1.1 at 5.4 eV and 1.4 at 6.0 eV.", "The mean index doesn't rise from 656 nm to 486, where it is 1.67 and 1.62, so it has no Abbe number.", "Sunlight (AM1.5G) offers 11.5 mA/cm² above the band gap of 2.15 eV, of which a film 500 nm thick on a mirror, with no reflection at its front, absorbs 4.2. With only the radiative loss of a perfect absorber with that gap, a film's efficiency would be 7.1%. That is as uncertain as the absorption near the edge.", "The shift exceeds the gap that it corrects, so the strength of the absorption near the edge is uncertain. Where that absorption is strong, the index is uncertain too, even at long wavelengths. In a magnet one shift for all transitions is crude, and those within an ion's own shell, which colour many such crystals, are missing. Local fields would lower the index and the absorption most for light polarised perpendicular to its layers. In our tests on four layered semiconductors, that index less the one within the layers was 0.2 to 0.6 too high, so a large birefringence may be half the real one, and a small one many times too small or of the wrong sign. If p, d or f levels of Ir form a band edge, spin–orbit coupling mixes them, which can brighten a weak or forbidden transition, though not one that parity forbids, and can shrink the spread between polarisations.", "The remaining notes are on the crystal's structure and ground state.", "The crystal lies 23 meV per atom above another structure of this formula, one built by analogy with a form of CaRhF₆, in space group R-3.", "The magnetic order is undecided, since the lowest states are too close to rank with confidence.", "The gap depends on the order: in r²SCAN+rVV10 and on the same k-points, another state, with a net moment of 1.0 μB per formula unit, has a gap that is 0.17 eV narrower."]}, "run_times": {"this_property": ["HSE06 single point with band energies (16 atoms, 40 k-points, bands at 4 k-points, spin-polarised): 32 s on 16 vCPUs (AMD EPYC).", "r²SCAN+rVV10 single point with independent-particle optics (16 atoms, 192 k-points, 136 bands, k·p interpolation between the k-points, spin-polarised): 64 s on 16 vCPUs (AMD EPYC).", "r²SCAN+rVV10 single point with independent-particle optics (16 atoms, 192 k-points, 1 k-point for the optics, 41 empty bands, spin-polarised): 61 s on 16 vCPUs (Intel Xeon).", "Together these used 42 vCPU-minutes."]}}